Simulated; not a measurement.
{"formula": "NbO(PO4)", "space_group": "P4/n", "property": "Seebeck coefficient against doping and temperature", "of": {"carriers": "electrons"}, "method": {"name": "Boltzmann equation at a constant relaxation time, on r²SCAN's bands with spin–orbit coupling", "program": "The DFT code and BoltzTraP2 26.3.1", "known_error": "In our only tests with gaps over 1 eV in r²SCAN, on three oxides and TiCoSb, whose gaps reach 2.2 eV, it fell short of all 14 measured coefficients, typically by a third."}, "notes": ["BoltzTraP2 interpolated the bands from 210 k-points that symmetry leaves distinct, and misses further points near the edges by about 2 meV.", "Each mass is that of one parabolic band with as many electrons and the same conductivity or Seebeck coefficient.", "The values without an axis are for grains of all orientations side by side.", "While one sign of carrier conducts, the coefficient depends on how the relaxation time changes with energy, and not on its length. The second set of values has scattering in proportion to the density of states, which in doped crystals missed measurements by more, nearly always falling short, and sometimes had the wrong sign.", "Doping only moves the Fermi level in the static crystal's bands, which is crude at 10²¹ per cm³. Phonon drag and polarons are left out, and whether the crystal can be so doped or so heated isn't calculated.", "The remaining notes are on the crystal's structure and ground state.", "In a wide-gap oxide of Ti, V, Nb, Ta, Mo or W, the gap in r²SCAN is typically 0 to 15% below the measured edge of absorption, by our tests."], "caution": "Some of these results are doubtful; see the notes after them.", "structure": {"origin_choice": 2, "cell": {"a": 6.419, "c": 4.103}, "sites": [["Nb", "2c", 0.25, 0.25, 0.2813], ["P", "2a", 0.25, 0.75, 0], ["O", "2c", 0.25, 0.25, 0.7098], ["O", "8g", 0.0561, 0.7302, 0.786]], "relaxed_in": "r²SCAN", "starting_structure": "a measured one from the Crystallography Open Database"}, "values": {"net_doping_per_cm3": [1e+18, 1e+19, 1e+20, 1e+21], "seebeck_coefficient_microvolt_per_K": {"300 K": [-701, -503, -308, -139], "600 K": [-804, -606, -409, -219], "900 K": [-851, -653, -455, -259]}, "seebeck_coefficient_with_scattering_by_density_of_states_microvolt_per_K": {"300 K": [-630, -432, -238, -69], "600 K": [-743, -545, -348, -168], "900 K": [-821, -623, -426, -239]}, "seebeck_coefficient_by_axis_microvolt_per_K": {"a": {"300 K": [-705, -507, -312, -143], "600 K": [-809, -611, -413, -224], "900 K": [-853, -654, -456, -261]}, "c": {"300 K": [-674, -476, -280, -103], "600 K": [-757, -559, -362, -169], "900 K": [-826, -630, -433, -243]}}, "conductivity_over_relaxation_time_1e18_per_ohm_m_s": {"300 K": [0.01, 0.1, 0.99, 8.7], "600 K": [0.0071, 0.07, 0.7, 6.4], "900 K": [0.0055, 0.055, 0.55, 5.2]}, "conductivity_over_relaxation_time_by_axis_1e18_per_ohm_m_s": {"a": {"300 K": [0.013, 0.13, 1.3, 12], "600 K": [0.0096, 0.096, 0.95, 8.8], "900 K": [0.0077, 0.077, 0.76, 7.3]}, "c": {"300 K": [0.0038, 0.038, 0.36, 2.8], "600 K": [0.002, 0.019, 0.19, 1.6], "900 K": [0.0013, 0.013, 0.13, 1.1]}}, "fermi_level_above_the_conduction_band_bottom_eV": {"300 K": [-0.15, -0.09, -0.02, 0.06], "600 K": [-0.36, -0.24, -0.12, 0.01], "900 K": [-0.6, -0.42, -0.24, -0.06]}, "conductivity_mass_in_electron_masses": {"300 K": [2.8, 2.8, 2.9, 3.2], "600 K": [4.0, 4.0, 4.0, 4.4], "900 K": [5.1, 5.1, 5.1, 5.4]}, "seebeck_mass_in_electron_masses": {"300 K": [5.0, 5.0, 5.0, 5.5], "600 K": [5.6, 5.6, 5.6, 5.7], "900 K": [5.3, 5.3, 5.3, 5.3]}, "highest_power_factor_over_relaxation_time_1e10_W_per_m_K2_s": {"300 K": 17, "600 K": 31, "900 K": 35}, "doping_at_that_power_factor_per_cm3": {"300 K": 1e+21, "600 K": 1e+21, "900 K": 1e+21}, "seebeck_coefficient_at_that_power_factor_microvolt_per_K": {"300 K": -139, "600 K": -219, "900 K": -259}, "gap_of_these_bands_eV": 3.82}, "ground_state": {"method": "r²SCAN", "program": "dft", "energy_above_hull_meV_per_atom": 0, "magnetic_order": "none"}, "notes_on_the_results": {"notes": ["The bands have a gap of 3.82 eV, against a gap of 3.82 eV without spin–orbit coupling.", "Within 0.3 eV of their bottom, the conduction bands have minima at M (one valley, shared by 2 bands). Valleys with a barrier of under 15 meV between them count as one.", "The highest power factor is sought among the dopings of 10¹⁷ to 10²¹ per cm³ that give the coefficient the carriers' own sign, and leave the Fermi level within 0.5 eV of the gap. At 300, 600 and 900 K it is still rising at one of those limits."]}, "run_times": {"this_property": ["r²SCAN+SOC single point with band energies, 2 runs (14 atoms, 54 k-points): 14 s (bands at 39 k-points) and 38 s (bands at 211 k-points) on 16 vCPUs (Intel Xeon).", "BoltzTraP2, band interpolation and Boltzmann transport (14 atoms, 16 bands, 210 irreducible k-points): 4 s on 4 vCPUs (AMD EPYC).", "BoltzTraP2, band interpolation and search for valleys (14 atoms, 16 bands, 210 irreducible k-points): 2 s on 4 vCPUs (AMD EPYC).", "Together these used 14 vCPU-minutes."]}}